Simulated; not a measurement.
{"formula": "C12H12CuN8", "space_group": "P-1", "property": "electric field gradients and quadrupole couplings", "method": {"name": "r²SCAN+rVV10", "program": "dft", "known_error": "In our tests on 74 crystals, none a known magnet or with a U, 83 quadrupole couplings lay typically 10% from the measured ones, but small ones can be far off, and in four salts with nearly degenerate d orbitals Fe's Mössbauer splittings were mostly 1.6 to 3 times too large."}, "notes": ["The gradients are for atoms at rest. Vzz is the tensor's principal value of largest size. A coupling is the size of eQVzz/h, for the isotope's tabulated quadrupole moment Q (Stone, IAEA, INDC(NDS)-0833, 2021). A site's number counts its element's sites in the structure's order.", "The gradients are those of the magnetic state, whose order, uneven filling of the orbitals or slight distortion can give a site a gradient or an asymmetry that the structure's symmetry forbids. Where it makes a site's atoms differ, the largest is given. An NQR line leaves out the hyperfine field of that order, which would split it.", "Our tests had no ²H, and no ¹⁴N in a molecule. Where water or a CH₃, NH₃ or NH₄ group turns, a measured coupling is an average, and can be far smaller.", "The remaining notes are on the crystal's structure and ground state.", "r²SCAN makes azides too stable beside N₂. So an azide can seem stable though the real one would release energy by giving off N₂.", "Without a U, the gap in r²SCAN+rVV10 of a compound with moments on an open d shell can be several times too narrow.", "r²SCAN+rVV10 can choose the wrong magnetic order, or give one to a crystal that really has none."], "caution": "Some of these results are doubtful; see the notes after them.", "structure": {"cell": {"a": 7.659, "b": 9.039, "c": 10.804, "alpha": 112.94, "beta": 104.31, "gamma": 99.63}, "sites": [["Cu", "2i", 0.212, -0.007, 0.0931], ["C", "2i", 0.0553, 0.3074, 0.9318], ["C", "2i", 0.0577, 0.7922, 0.3558], ["C", "2i", 0.0732, 0.3653, 0.7355], ["C", "2i", 0.1319, 0.4135, 0.8819], ["C", "2i", 0.1297, 0.8909, 0.2982], ["C", "2i", 0.1432, 0.4803, 0.6782], ["C", "2i", 0.2779, 0.0526, 0.3846], ["C", "2i", 0.3482, 0.1327, 0.5336], ["C", "2i", 0.4304, 0.6215, 0.2356], ["C", "2i", 0.4328, 0.6558, 0.4775], ["C", "2i", 0.4887, 0.2594, 0.3751], ["C", "2i", 0.4936, 0.2835, 0.6053], ["N", "2i", 0.0516, 0.8544, 0.8885], ["N", "2i", 0.0748, 0.8401, 0.1558], ["N", "2i", 0.101, 0.8647, 0.7947], ["N", "2i", 0.1411, 0.8702, 0.6998], ["N", "2i", 0.3452, 0.1184, 0.3073], ["N", "2i", 0.349, 0.1745, 0.0641], ["N", "2i", 0.4418, 0.8444, 0.0643], ["N", "2i", 0.4538, 0.1597, -0.002], ["H", "2i", 0.0293, 0.523, 0.6334], ["H", "2i", 0.0945, 0.3396, 0.0445], ["H", "2i", 0.1054, 0.8341, 0.4704], ["H", "2i", 0.1935, 0.4154, 0.5915], ["H", "2i", 0.2335, 0.5351, 0.9565], ["H", "2i", 0.255, 0.5914, 0.7627], ["H", "2i", 0.29, 0.0794, 0.5942], ["H", "2i", 0.2916, 0.6356, 0.1949], ["H", "2i", 0.3174, 0.5405, 0.4267], ["H", "2i", 0.4116, 0.487, 0.2004], ["H", "2i", 0.4626, 0.6958, 0.6933], ["H", "2i", 0.4795, 0.3313, 0.8127]], "relaxed_in": "r²SCAN+rVV10", "starting_structure": "a measured one from the Crystallography Open Database"}, "values": {"sites": {"Cu": {"Vzz_1e21_V_per_m2": -8.65, "asymmetry": 0.16, "Vzz_axis": "at 84° to its shortest bond (to N)", "isotope": "63Cu", "quadrupole_coupling_size_MHz": 46.0, "highest_NQR_line_MHz": 23.1}, "C1": {"Vzz_1e21_V_per_m2": 3.47, "asymmetry": 0.81}, "C2": {"Vzz_1e21_V_per_m2": 2.8, "asymmetry": 0.18}, "C3": {"Vzz_1e21_V_per_m2": 3.97, "asymmetry": 0.18}, "C4": {"Vzz_1e21_V_per_m2": 2.77, "asymmetry": 0.02}, "C5": {"Vzz_1e21_V_per_m2": 2.37, "asymmetry": 0.94}, "C6": {"Vzz_1e21_V_per_m2": 0.78, "asymmetry": 0.41}, "C7": {"Vzz_1e21_V_per_m2": 2.46, "asymmetry": 0.86}, "C8": {"Vzz_1e21_V_per_m2": 2.62, "asymmetry": 0.1}, "C9": {"Vzz_1e21_V_per_m2": 0.92, "asymmetry": 0.75}, "C10": {"Vzz_1e21_V_per_m2": 2.58, "asymmetry": 0.19}, "C11": {"Vzz_1e21_V_per_m2": 3.27, "asymmetry": 0.82}, "C12": {"Vzz_1e21_V_per_m2": 4.03, "asymmetry": 0.11}, "N1": {"Vzz_1e21_V_per_m2": 5.82, "asymmetry": 0.26, "isotope": "14N", "quadrupole_coupling_size_MHz": 2.88, "highest_NQR_line_MHz": 2.34}, "N2": {"Vzz_1e21_V_per_m2": -5.89, "asymmetry": 0.03, "isotope": "14N", "quadrupole_coupling_size_MHz": 2.91, "highest_NQR_line_MHz": 2.2}, "N3": {"Vzz_1e21_V_per_m2": -1.01, "asymmetry": 0.58, "isotope": "14N", "quadrupole_coupling_size_MHz": 0.501, "highest_NQR_line_MHz": 0.449}, "N4": {"Vzz_1e21_V_per_m2": -2.46, "asymmetry": 0.34, "isotope": "14N", "quadrupole_coupling_size_MHz": 1.21, "highest_NQR_line_MHz": 1.01}, "N5": {"Vzz_1e21_V_per_m2": -6.04, "asymmetry": 0.03, "isotope": "14N", "quadrupole_coupling_size_MHz": 2.98, "highest_NQR_line_MHz": 2.26}, "N6": {"Vzz_1e21_V_per_m2": 5.63, "asymmetry": 0.42, "isotope": "14N", "quadrupole_coupling_size_MHz": 2.78, "highest_NQR_line_MHz": 2.38}, "N7": {"Vzz_1e21_V_per_m2": -3.24, "asymmetry": 0.52, "isotope": "14N", "quadrupole_coupling_size_MHz": 1.6, "highest_NQR_line_MHz": 1.41}, "N8": {"Vzz_1e21_V_per_m2": -0.95, "asymmetry": 0.47, "isotope": "14N", "quadrupole_coupling_size_MHz": 0.468, "highest_NQR_line_MHz": 0.406}, "H1": {"Vzz_1e21_V_per_m2": 2.81, "asymmetry": 0.03, "isotope": "2H", "quadrupole_coupling_size_MHz": 0.194, "highest_NQR_line_MHz": 0.147}, "H2": {"Vzz_1e21_V_per_m2": 2.79, "asymmetry": 0.07, "isotope": "2H", "quadrupole_coupling_size_MHz": 0.192, "highest_NQR_line_MHz": 0.148}, "H3": {"Vzz_1e21_V_per_m2": 2.72, "asymmetry": 0.08, "isotope": "2H", "quadrupole_coupling_size_MHz": 0.188, "highest_NQR_line_MHz": 0.145}, "H4": {"Vzz_1e21_V_per_m2": 2.78, "asymmetry": 0.03, "isotope": "2H", "quadrupole_coupling_size_MHz": 0.192, "highest_NQR_line_MHz": 0.146}, "H5": {"Vzz_1e21_V_per_m2": 2.78, "asymmetry": 0.07, "isotope": "2H", "quadrupole_coupling_size_MHz": 0.192, "highest_NQR_line_MHz": 0.148}, "H6": {"Vzz_1e21_V_per_m2": 2.81, "asymmetry": 0.05, "isotope": "2H", "quadrupole_coupling_size_MHz": 0.194, "highest_NQR_line_MHz": 0.148}, "H7": {"Vzz_1e21_V_per_m2": 2.77, "asymmetry": 0.08, "isotope": "2H", "quadrupole_coupling_size_MHz": 0.191, "highest_NQR_line_MHz": 0.147}, "H8": {"Vzz_1e21_V_per_m2": 2.79, "asymmetry": 0.04, "isotope": "2H", "quadrupole_coupling_size_MHz": 0.193, "highest_NQR_line_MHz": 0.147}, "H9": {"Vzz_1e21_V_per_m2": 2.88, "asymmetry": 0.06, "isotope": "2H", "quadrupole_coupling_size_MHz": 0.199, "highest_NQR_line_MHz": 0.152}, "H10": {"Vzz_1e21_V_per_m2": 2.66, "asymmetry": 0.03, "isotope": "2H", "quadrupole_coupling_size_MHz": 0.184, "highest_NQR_line_MHz": 0.14}, "H11": {"Vzz_1e21_V_per_m2": 2.84, "asymmetry": 0.06, "isotope": "2H", "quadrupole_coupling_size_MHz": 0.196, "highest_NQR_line_MHz": 0.15}, "H12": {"Vzz_1e21_V_per_m2": 2.79, "asymmetry": 0.06, "isotope": "2H", "quadrupole_coupling_size_MHz": 0.193, "highest_NQR_line_MHz": 0.148}}}, "ground_state": {"method": "r²SCAN+rVV10", "program": "dft", "energy_above_hull_meV_per_atom": 274, "magnetic_order": "ferromagnetic", "kind_of_order_is_decided_in_this_method": false}, "notes_on_the_results": {"notes": ["By Löwdin's projections, Cu's d orbitals hold 9.34 electrons, and dxy + dx²−y² − (dxz + dyz)/2 − dz² is −0.50, with z along the axis of Vzz. These counts move charge from anions to cations, so they compare only between sites with like neighbours, and to about 0.03 electron. A positive imbalance makes Vzz more positive, but uneven p orbitals, which aren't counted, often outweigh it.", "Where the asymmetry is near 1, Vzz's sign and axis say little.", "The remaining notes are on the crystal's structure and ground state.", "Its volume ends 7% smaller than in the measured structure from which it began. The calculation leaves out thermal and zero-point expansion.", "The magnetic order is undecided, since the lowest states are too close to rank with confidence."]}, "run_times": {"this_property": ["r²SCAN+rVV10 single point with electric field gradients (66 atoms, 96 k-points, spin-polarised): 3.4 min on 16 vCPUs (Intel Xeon).", "r²SCAN+rVV10 single point (66 atoms, 96 k-points, spin-polarised): 5.8 min on 16 vCPUs (Intel Xeon).", "Together these used 2.4 vCPU-hours."]}}